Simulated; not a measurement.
{"formula": "CsNbMoO6", "space_group": "P3", "property": "relaxed structure and formation energy", "method": {"name": "r²SCAN", "program": "dft", "known_error": "On oxides and halides in our tests, it missed measured formation enthalpies by 0.07 eV per atom and volumes by 1% on average. Its competing phases and elements may have used any of our builds. Put on one zero, their energies agreed within 0.13 meV per atom in nine of ten, but about one magnetic run in fifty ended in another state."}, "notes": ["A learned potential took the relaxation's first steps, and DFT finished it. No distortion of lower symmetry was looked for, except any that an order of spins or orbitals brings, so the crystal may be unstable against one.", "The hull is built from a list of measured and predicted phases of these elements, in the same method. Most of those were relaxed by a learned potential and then loosely by DFT, which in a few left the potential's cell as it was.", "In our tests the cohesive energies of 22 transition metals missed by 0.4 eV per atom on average, and a compound carries its elements' errors in proportion.", "A label such as O1 counts that element's sites, in the structure's order.", "The formation energy is relative to bcc Cs, bcc Nb, bcc Mo and O₂ molecules.", "In a wide-gap oxide of Ti, V, Nb, Ta, Mo or W, the gap in r²SCAN is typically 0 to 15% below the measured edge of absorption, by our tests."], "structure": {"cell": {"a": 5.306, "c": 6.622}, "sites": [["Cs", "1a", 0, 0, 0], ["Nb", "1b", "1/3", "2/3", 0.4523], ["Mo", "1c", "2/3", "1/3", 0.5344], ["O", "3d", 0.4083, 0.0041, 0.6645], ["O", "3d", 0.414, 0.3986, 0.3273]], "relaxed_in": "r²SCAN", "before_relaxation": {"source": "a calculated one from the Alexandria database", "space_group": "P3", "cell": {"a": 5.394, "c": 6.681}, "sites": [["Cs", "1a", 0, 0, 0], ["Nb", "1b", "1/3", "2/3", 0.455], ["Mo", "1c", "2/3", "1/3", 0.5323], ["O", "3d", 0.4094, 0.0047, 0.6669], ["O", "3d", 0.4149, 0.4004, 0.3258]]}}, "values": {"formation_energy_eV_per_atom": -2.459, "energy_above_hull_meV_per_atom": 74, "cohesive_energy_eV_per_atom": 5.77, "band_gap_eV": 3.47, "gap_is_direct": false, "least_direct_gap_eV": 3.62, "density_g_per_cm3": 4.3, "volume_Å3_per_atom": 17.94, "magnetic_order": "none", "dimensions_of_bonding": 3, "is_polar": true, "nearest_neighbours_Å": {"Mo–O": 1.81, "Nb–O": 1.87, "Cs–O": 3.06}, "neighbours": {"Cs": "6 O (3 at 3.06 and 3 at 3.10 Å) [6 more O at 3.82 to 3.85 Å]", "Nb": "6 O (3 at 1.87 and 3 at 2.15 Å)", "Mo": "6 O (3 at 1.81 and 3 at 2.06 Å) [MoO₆ octahedron, uneven bonds, angles 78 to 104°]", "O1": "1 Mo at 1.81 Å, 1 Nb at 2.15 Å (Mo–O–Nb 103°) and 1 Cs at 3.10 Å", "O2": "1 Nb at 1.87 Å, 1 Mo at 2.06 Å (Nb–O–Mo 104°) and 1 Cs at 3.06 Å"}, "shortest_distances_of_other_pairs_Å": {"Nb–Mo": 3.11}, "lowest_mixture_of_other_formulas": [{"formula": "Cs2Mo3O10", "space_group": "C2/c", "share_of_atoms": 0.542, "formation_energy_eV_per_atom": -2.223, "structure_is_from": "the Materials Project"}, {"formula": "Cs2Nb4O11", "space_group": "Pnna", "share_of_atoms": 0.331, "formation_energy_eV_per_atom": -2.846, "structure_is_from": "the Materials Project"}, {"formula": "Nb12MoO33", "space_group": "P1", "share_of_atoms": 0.128, "formation_energy_eV_per_atom": -2.829, "structure_is_by_analogy": true}], "energy_above_that_mixture_meV_per_atom": 48}, "notes_on_the_results": {"notes": ["Through its 6 O, Nb shares edges with 3 Mo. Through its 6 O, Mo shares edges with 3 Nb. That count leaves out Cs.", "The crystal lies 74 meV per atom above another structure of this formula, one from our own calculations in space group Cc. That structure has a formation energy of −2.533 eV per atom and 15.9 Å³ per atom, and is listed with 18 atoms in its primitive cell. On its own mesh of k-points, that structure's gap is 3.2 eV in r²SCAN.", "No moments survive from a start with parallel spins.", "The band gap is indirect, from Γ to a point near k = (0.33, 0.33, 0.14). The least direct gap lies at a point near k = (0.33, 0.33, 0.2). Here k is in the reciprocal axes of the conventional cell."]}, "run_times": {"relaxation_and_ground_state": ["The learned potential PET-MAD, first guess at the structure, which DFT may not use (9 atoms): 14 s on 4 vCPUs (Intel Xeon).", "r²SCAN single point, 2 runs (9 atoms): 12 s (294 k-points) and 19 s (72 k-points, spin-polarised) on 4 vCPUs (Intel Xeon).", "r²SCAN relaxation (9 atoms, 72 k-points, 7 steps): 12 s on 4 vCPUs (Intel Xeon).", "r²SCAN single point with band energies, 3 runs (9 atoms, 72 k-points): from 9 s (bands at 7 k-points) to 25 s (bands at 89 k-points) on 4 vCPUs (Intel Xeon), summing to 44 s.", "Together these used 6.7 vCPU-minutes."]}}